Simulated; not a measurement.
{"formula": "C13H14N6O6", "space_group": "P-1", "property": "refractive index and optical absorption", "method": {"name": "r²SCAN+rVV10 by independent particles, moved to HSE06's gap, without excitons, local fields, phonons or spin–orbit coupling", "program": "dft", "known_error": "In our tests on three crystals of molecules or rare-gas atoms the refractive index was 6 to 9% too high, partly because their relaxed cells are denser than the measured ones."}, "notes": ["Local fields, which are strong in a molecule or a molecular ion, would lower the index most along its bonds, and can halve the birefringence, though they hardly changed a carbonate's.", "The onsets rest on HSE06's gap, which is too narrow in such crystals, and leave out excitons, which lower a real edge and so take back much of that error, or reverse it. In our two tests, that gap lay 0.3 and 0.4 eV above the measured edge of absorption.", "Coordinates of k are in the reciprocal axes of the conventional cell.", "The remaining notes are on the crystal's structure and ground state.", "In a crystal of molecules, the gap in r²SCAN+rVV10 was typically 35 to 45% narrower than by G₀W₀ in our tests."], "structure": {"cell": {"a": 7.24, "b": 7.844, "c": 13.664, "alpha": 79.85, "beta": 77.64, "gamma": 67.02}, "sites": [["C", "2i", 0.005, 0.2579, 0.4032], ["C", "2i", 0.0614, 0.2565, 0.6916], ["C", "2i", 0.0801, 0.7173, 0.2217], ["C", "2i", 0.0785, 0.9901, 0.7772], ["C", "2i", 0.0916, 0.4075, 0.6258], ["C", "2i", 0.1861, 0.3885, 0.2566], ["C", "2i", 0.1969, 0.1624, 0.9833], ["C", "2i", 0.2888, 0.2445, 0.8909], ["C", "2i", 0.3358, 0.9672, 0.6211], ["C", "2i", 0.3444, 0.521, 0.1013], ["C", "2i", 0.4178, 0.6667, 0.3507], ["C", "2i", 0.4425, 0.1727, 0.8126], ["C", "2i", 0.4473, 0.3303, 0.7465], ["H", "2i", 0.0237, 0.2537, 0.4806], ["H", "2i", 0.1, 0.5297, 0.9103], ["H", "2i", 0.1135, 0.1331, 0.3706], ["H", "2i", 0.1282, 0.8416, 0.7975], ["H", "2i", 0.1508, 0.7282, 0.5968], ["H", "2i", 0.1953, 0.9397, 0.0654], ["H", "2i", 0.2617, 0.5404, 0.0396], ["H", "2i", 0.2903, 0.9848, 0.5477], ["H", "2i", 0.3398, 0.4943, 0.4545], ["H", "2i", 0.3894, 0.8204, 0.6492], ["H", "2i", 0.4143, 0.6249, 0.0886], ["H", "2i", 0.4591, 0.3815, 0.1061], ["H", "2i", 0.456, 0.0213, 0.6147], ["H", "2i", 0.463, 0.971, 0.196], ["O", "2i", 0.0548, 0.2614, 0.0404], ["O", "2i", 0.2213, 0.3937, 0.5493], ["O", "2i", 0.2737, 0.9809, 0.9986], ["O", "2i", 0.2914, 0.2321, 0.2338], ["O", "2i", 0.3033, 0.8077, 0.3888], ["O", "2i", 0.4341, 0.4952, 0.39], ["N", "2i", 0.0397, 0.4198, 0.3435], ["N", "2i", 0.0707, 0.8824, 0.1683], ["N", "2i", 0.1626, 0.0663, 0.693], ["N", "2i", 0.2051, 0.5445, 0.1963], ["N", "2i", 0.2138, 0.4326, 0.8681], ["N", "2i", 0.3073, 0.4884, 0.7817]], "relaxed_in": "r²SCAN+rVV10", "starting_structure": "a measured one from the Crystallography Open Database"}, "values": {"refractive_index_at_long_wavelengths": 1.74, "electronic_permittivity": 3.03, "refractive_index_at_589_nm": 1.78, "refractive_index_at_589_nm_by_polarisation": {"at 31° from a": 1.48, "nearly perpendicular to the ac plane": 1.87, "at 43° from c": 1.95}, "birefringence_at_long_wavelengths": 0.417, "birefringence_at_589_nm": 0.466, "abbe_number": 25, "onset_of_direct_absorption_at_1_per_μm_eV": 4.14, "onset_above_band_gap_eV": 0.02, "onset_of_direct_absorption_at_10_per_μm_eV": 4.57, "direct_absorption_at_589_nm_per_μm": 0, "efficiency_of_an_ideal_solar_cell_0.5_μm_thick_by_direct_absorption_percent": 0.0}, "ground_state": {"method": "r²SCAN+rVV10", "program": "dft", "energy_above_hull_meV_per_atom": 183, "magnetic_order": "none"}, "notes_on_the_results": {"notes": ["Every transition is moved up by 0.87 eV, which makes the least direct gap 4.13 eV, as in HSE06. That is also its band gap, to within 0.02 eV.", "The transition across r²SCAN+rVV10's least direct gap, at the zone-boundary point k = (0, 0.5, 0.5), is weak: its Kane energy 2|p|²/m is 0.07 eV, as a mean over polarisations. The first transition at that point whose mean Kane energy is 1 eV or more lies 1.31 eV higher.", "Some polarisation reaches 1 per μm at 4.13 eV, and at 5.41 eV all of them do, a spread of 1.28 eV. The first polarisation lies at 49° from c and the last at 28° from a, 82° apart. In between, the strongest absorption falls back to 0.51 per μm, at 5.04 eV.", "Up to 11 eV, the mean ε₂, smoothed by 0.1 eV, has 6 peaks, of which the lowest in energy and the most prominent are 2.6 at 4.7 eV, 5.2 at 6.1 eV, 1.5 at 7.1 eV and 1.3 at 8.0 eV."]}, "run_times": {"this_property": ["HSE06 single point with band energies (78 atoms, 12 k-points, bands at 7 k-points): 46 s on 32 vCPUs (Intel Xeon).", "r²SCAN+rVV10 single point with independent-particle optics (78 atoms, 24 k-points, 12-point k-mesh for the optics, 308 bands, k·p interpolation between the k-points): 60 s on 16 vCPUs (Intel Xeon).", "r²SCAN+rVV10 single point with independent-particle optics (78 atoms, 24 k-points, 1 k-point for the optics, 106 empty bands): 47 s on 16 vCPUs (Intel Xeon).", "Together these used 53 vCPU-minutes."]}}